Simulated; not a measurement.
{"material": "Sb(0001) on GaN(11−20) (wurtzite structure)", "family": "metal films on covalent crystals", "design": {"metal": "Sb(0001)", "substrate": "GaN(11-20)"}, "interface": "Sb(0001) on GaN(11−20) (wurtzite structure)", "metal_structure": "α-arsenic", "model": "A clean film on a clean face, at 0 K. It is strained to a common cell with at least six of its atoms to a layer, and never to a smaller one or a multiple of that, even where the two lattices match, so it usually meets the face at many different sites. The work of adhesion is the work to part them, or twice the metal's surface energy if that is less. The contact angle follows from it by the Young–Dupré equation.", "method": "r²SCAN+rVV10 with PAW at 450 eV, in the DFT code. The learned potential PET-MAD searched for the face's reconstruction and the film's placing, and DFT relaxed the lowest that it found, with the ceramic's lower half held and the film's outer layers rigid. There is no dipole correction. Each material's crystal and surface energy, and an insulator's band edges, were calculated once beforehand, and aren't among this design's timed runs.", "check_against_measurements": {"summary": "This method failed its check. The work of adhesion was compared with published wetting, mostly read at second hand. Nearly all is of liquid drops, whose works were divided by 0.78, the median ratio of the liquids' measured tensions to the calculated surface energies. On 27 pairs, changes were 0.65 J/m² off, where 0.45 was allowed and predicting none gives 0.61, and the values were 0.7 J/m² too high on average, perhaps because the measured faces were oxidised. Changes of metal on one crystal were 0.44 off, against 0.70, and changes of crystal 0.92, against 0.36. The angle was not scored, and the height and the barrier are unchecked. Only six of the listed crystals were compared, and no film of Sb, Bi or a compound.", "properties": {}}, "work_of_adhesion_J_per_m2": 0.59, "work_to_part_J_per_m2": 0.59, "work_to_part_before_sides_relax_J_per_m2": 0.96, "work_to_part_by_PET_MAD_J_per_m2": 0.37, "contact_angle_degrees": 14, "metal_surface_energy_J_per_m2": 0.3, "ceramic_surface_energy_mean_of_both_faces_J_per_m2": 2.18, "first_layer_above_highest_ceramic_atom_angstrom": 2.21, "first_layer_to_nearest_ceramic_atom": {"Sb–Ga": {"least_angstrom": 2.74, "mean_angstrom": 2.86}, "Sb–N": {"least_angstrom": 2.27, "mean_angstrom": 2.9}}, "in_the_top_angstrom_of_a_cell_of_the_bare_face": "2 N and 2 Ga", "area_angstrom2": 113.8, "film_principal_strains": [0.0433, -0.0391], "angle_as_laid_between_film_shortest_in_plane_bond_and_face_shortest_repeat_degrees": 10.1, "k_mesh": [3, 3, 1], "electron_barrier_with_HSE06_edges_eV": 1.45, "ceramic_HSE06_gap_on_its_mesh_eV": 3.25, "barrier_range_over_the_middle_atoms_eV": 0.2, "barrier_definition": "The bulk's HSE06 conduction edge, lined up on the electrostatic potential at the slab's middle atoms, less the slab's r²SCAN+rVV10 Fermi level. The range is the span of those atoms' line-ups. That span is between single sites of a thin, relaxed slab, and isn't the mean's error. In 173 test designs the innermost atoms alone moved the mean by at most about 0.25 eV.", "bulk_HSE06_and_r2SCAN_edges_seconds_on_16_CPUs": 12, "crystals": ["Sb is indexed in R-3m, with a = 4.328 Å, c = 11.344 Å, as DFT relaxed it. It started from the Crystallography Open Database's entry 9009655, which PET-MAD relaxed first."], "structure_relaxed_by_PET_MAD": {"cell_angstrom": [[-11.003, 0.0, 0.0], [5.501, -10.345, 0.0], [0.0, 0.0, 30.568]], "elements": ["Ga", "Ga", "Ga", "Ga", "Ga", "Ga", "Ga", "Ga", "N", "N", "N", "N", "N", "N", "N", "N", "Ga", "Ga", "Ga", "Ga", "N", "N", "N", "N", "Ga", "Ga", "Ga", "Ga", "N", "N", "N", "N", "Ga", "Ga", "Ga", "Ga", "Ga", "Ga", "Ga", "Ga", "N", "N", "N", "N", "N", "N", "N", "N", "Ga", "Ga", "Ga", "Ga", "Ga", "Ga", "Ga", "Ga", "N", "N", "N", "N", "N", "N", "N", "N", "Ga", "Ga", "Ga", "Ga", "Ga", "Ga", "Ga", "Ga", "N", "N", "N", "N", "N", "N", "N", "N", "Ga", "Ga", "Ga", "Ga", "N", "N", "N", "N", "Ga", "Ga", "Ga", "Ga", "N", "N", "N", "N", "Sb", "Sb", "Sb", "Sb", "Sb", "Sb", "Sb", "Sb", "Sb", "Sb", "Sb", "Sb", "Sb", "Sb", "Sb", "Sb", "Sb", "Sb", "Sb", "Sb", "Sb", "Sb", "Sb", "Sb", "Sb", "Sb", "Sb", "Sb", "Sb", "Sb", "Sb", "Sb", "Sb", "Sb", "Sb", "Sb", "Sb", "Sb", "Sb", "Sb", "Sb", "Sb"], "positions_angstrom": [[-3.49, -0.123, 5.707], [-8.991, -0.123, 5.707], [2.011, -5.296, 5.707], [-3.49, -5.296, 5.707], [-2.012, -2.71, 5.707], [-7.513, -2.71, 5.707], [3.49, -7.882, 5.707], [-2.012, -7.882, 5.707], [-3.68, -1.934, 5.5], [-9.181, -1.934, 5.5], [1.822, -7.106, 5.5], [-3.68, -7.106, 5.5], [-1.822, -4.52, 5.5], [-7.324, -4.52, 5.5], [3.679, -9.693, 5.5], [-1.822, -9.693, 5.5], [-4.595, -2.586, 7.051], [0.906, -2.586, 7.051], [0.906, -7.758, 7.051], [-4.595, -7.758, 7.051], [-4.59, -4.531, 7.08], [0.911, -4.531, 7.08], [0.911, -9.704, 7.08], [-4.59, -9.704, 7.08], [4.595, -10.345, 7.051], [-0.906, -10.345, 7.051], [-6.408, -5.172, 7.051], [-0.906, -5.172, 7.051], [-0.912, -1.944, 7.08], [-6.413, -1.944, 7.08], [-6.413, -7.117, 7.08], [-0.912, -7.117, 7.08], [-3.668, -0.008, 8.689], [-9.169, -0.008, 8.689], [1.834, -5.181, 8.689], [-3.668, -5.181, 8.689], [-1.834, -2.595, 8.689], [-7.335, -2.595, 8.689], [3.668, -7.767, 8.689], [-1.834, -7.767, 8.689], [-3.668, -1.957, 8.689], [-9.169, -1.957, 8.689], [1.834, -7.13, 8.689], [-3.668, -7.13, 8.689], [-1.834, -4.544, 8.689], [-7.335, -4.544, 8.689], [3.668, -9.716, 8.689], [-1.834, -9.716, 8.689], [-0.921, -0.014, 10.268], [-6.401, 0.006, 10.261], [-6.412, -5.188, 10.265], [-0.925, -5.18, 10.278], [-4.573, -2.59, 10.285], [0.902, -2.596, 10.26], [0.914, -7.771, 10.269], [-4.584, -7.762, 10.267], [-0.938, -1.967, 10.288], [-6.408, -1.95, 10.277], [-6.423, -7.135, 10.278], [-0.926, -7.132, 10.28], [-4.578, -4.543, 10.305], [0.914, -4.546, 10.269], [0.938, -9.727, 10.289], [-4.586, -9.712, 10.265], [1.834, -10.356, 11.931], [-3.645, -10.338, 11.863], [1.83, -5.193, 11.875], [-3.668, -5.164, 11.92], [-1.83, -2.596, 11.934], [-7.353, -2.576, 11.842], [3.655, -7.787, 11.887], [-1.828, -7.74, 11.915], [-3.686, -1.974, 11.932], [-9.161, -1.939, 11.85], [1.842, -7.138, 11.861], [-3.665, -7.1, 11.894], [-1.846, -4.543, 11.916], [-7.344, -4.516, 11.869], [3.667, -9.734, 11.902], [-1.828, -9.696, 11.857], [-4.652, -2.571, 13.49], [0.839, -2.7, 13.324], [0.856, -7.83, 13.379], [-4.73, -7.855, 13.303], [-4.657, -4.502, 13.529], [0.966, -4.556, 13.435], [0.912, -9.72, 13.484], [-4.524, -9.683, 13.411], [-0.734, -0.118, 13.311], [-6.349, 0.021, 13.371], [-6.454, -5.262, 13.369], [-0.779, -5.26, 13.372], [-0.879, -1.964, 13.465], [-6.479, -1.911, 13.474], [-6.452, -7.126, 13.444], [-0.903, -7.124, 13.471], [-7.834, -2.448, 15.172], [-11.891, -4.352, 16.038], [-8.689, -7.32, 15.695], [-5.67, -10.385, 16.122], [-15.323, -5.673, 15.414], [-12.672, -8.834, 15.74], [-14.933, -1.453, 15.908], [-7.026, -5.024, 16.411], [-11.06, -6.846, 17.304], [-8.065, -9.65, 17.459], [-10.236, -2.452, 17.437], [-15.032, -8.452, 17.387], [-17.438, -0.922, 17.212], [-14.311, -3.843, 17.442], [-8.98, -0.358, 19.776], [-12.91, -1.836, 19.776], [-9.766, -4.792, 19.776], [-6.622, -7.748, 19.776], [-16.839, -3.314, 19.776], [-13.695, -6.27, 19.776], [-10.552, -9.226, 19.776], [-8.194, -2.821, 21.287], [-12.124, -4.299, 21.287], [-8.98, -7.255, 21.287], [-5.836, -10.211, 21.287], [-16.053, -5.777, 21.287], [-12.91, -8.733, 21.287], [-15.267, -1.343, 21.287], [-7.408, -5.284, 23.558], [-11.338, -6.762, 23.558], [-8.194, -9.718, 23.558], [-10.552, -2.328, 23.558], [-15.267, -8.24, 23.558], [-17.625, -0.851, 23.558], [-14.481, -3.806, 23.558], [-8.98, -0.358, 25.068], [-12.91, -1.836, 25.068], [-9.766, -4.792, 25.068], [-6.622, -7.748, 25.068], [-16.839, -3.314, 25.068], [-13.695, -6.27, 25.068], [-10.552, -9.226, 25.068]]}, "structure_relaxed_by_DFT": {"cell_angstrom": [[-11.003, 0.0, 0.0], [5.501, -10.345, 0.0], [0.0, 0.0, 30.568]], "elements": ["Ga", "Ga", "Ga", "Ga", "Ga", "Ga", "Ga", "Ga", "N", "N", "N", "N", "N", "N", "N", "N", "Ga", "Ga", "Ga", "Ga", "N", "N", "N", "N", "Ga", "Ga", "Ga", "Ga", "N", "N", "N", "N", "Ga", "Ga", "Ga", "Ga", "Ga", "Ga", "Ga", "Ga", "N", "N", "N", "N", "N", "N", "N", "N", "Ga", "Ga", "Ga", "Ga", "Ga", "Ga", "Ga", "Ga", "N", "N", "N", "N", "N", "N", "N", "N", "Ga", "Ga", "Ga", "Ga", "Ga", "Ga", "Ga", "Ga", "N", "N", "N", "N", "N", "N", "N", "N", "Ga", "Ga", "Ga", "Ga", "N", "N", "N", "N", "Ga", "Ga", "Ga", "Ga", "N", "N", "N", "N", "Sb", "Sb", "Sb", "Sb", "Sb", "Sb", "Sb", "Sb", "Sb", "Sb", "Sb", "Sb", "Sb", "Sb", "Sb", "Sb", "Sb", "Sb", "Sb", "Sb", "Sb", "Sb", "Sb", "Sb", "Sb", "Sb", "Sb", "Sb", "Sb", "Sb", "Sb", "Sb", "Sb", "Sb", "Sb", "Sb", "Sb", "Sb", "Sb", "Sb", "Sb", "Sb"], "positions_angstrom": [[-3.49, -0.123, 5.707], [-8.991, -0.123, 5.707], [2.011, -5.296, 5.707], [-3.49, -5.296, 5.707], [-2.012, -2.71, 5.707], [-7.513, -2.71, 5.707], [3.49, -7.882, 5.707], [-2.012, -7.882, 5.707], [-3.68, -1.934, 5.5], [-9.181, -1.934, 5.5], [1.822, -7.106, 5.5], [-3.68, -7.106, 5.5], [-1.822, -4.52, 5.5], [-7.324, -4.52, 5.5], [3.679, -9.693, 5.5], [-1.822, -9.693, 5.5], [-4.595, -2.586, 7.051], [0.906, -2.586, 7.051], [0.906, -7.758, 7.051], [-4.595, -7.758, 7.051], [-4.59, -4.531, 7.08], [0.911, -4.531, 7.08], [0.911, -9.704, 7.08], [-4.59, -9.704, 7.08], [4.595, -10.345, 7.051], [-0.906, -10.345, 7.051], [-6.408, -5.172, 7.051], [-0.906, -5.172, 7.051], [-0.912, -1.944, 7.08], [-6.413, -1.944, 7.08], [-6.413, -7.117, 7.08], [-0.912, -7.117, 7.08], [-3.668, -0.008, 8.689], [-9.169, -0.008, 8.689], [1.834, -5.181, 8.689], [-3.668, -5.181, 8.689], [-1.834, -2.595, 8.689], [-7.335, -2.595, 8.689], [3.668, -7.767, 8.689], [-1.834, -7.767, 8.689], [-3.668, -1.957, 8.689], [-9.169, -1.957, 8.689], [1.834, -7.13, 8.689], [-3.668, -7.13, 8.689], [-1.834, -4.544, 8.689], [-7.335, -4.544, 8.689], [3.668, -9.716, 8.689], [-1.834, -9.716, 8.689], [-0.921, -0.017, 10.272], [-6.399, 0.005, 10.261], [-6.408, -5.19, 10.251], [-0.924, -5.181, 10.28], [-4.57, -2.59, 10.283], [0.9, -2.597, 10.256], [0.914, -7.775, 10.265], [-4.58, -7.764, 10.264], [-0.936, -1.964, 10.279], [-6.402, -1.947, 10.267], [-6.416, -7.134, 10.265], [-0.919, -7.129, 10.266], [-4.577, -4.541, 10.294], [0.911, -4.544, 10.257], [0.937, -9.726, 10.279], [-4.589, -9.71, 10.255], [1.834, -10.363, 11.927], [-3.641, -10.336, 11.856], [1.832, -5.198, 11.864], [-3.654, -5.157, 11.908], [-1.826, -2.596, 11.936], [-7.347, -2.568, 11.838], [3.654, -7.799, 11.871], [-1.816, -7.742, 11.907], [-3.682, -1.974, 11.919], [-9.154, -1.934, 11.824], [1.849, -7.139, 11.845], [-3.649, -7.092, 11.868], [-1.836, -4.54, 11.911], [-7.347, -4.509, 11.837], [3.668, -9.738, 11.902], [-1.826, -9.695, 11.847], [-4.665, -2.569, 13.473], [0.866, -2.696, 13.31], [0.869, -7.836, 13.373], [-4.711, -7.836, 13.285], [-4.652, -4.498, 13.502], [0.974, -4.548, 13.407], [0.909, -9.72, 13.46], [-4.531, -9.662, 13.383], [-0.731, -0.111, 13.327], [-6.36, 0.025, 13.38], [-6.408, -5.271, 13.28], [-0.771, -5.254, 13.383], [-0.853, -1.958, 13.443], [-6.494, -1.915, 13.475], [-6.439, -7.118, 13.402], [-0.876, -7.114, 13.435], [-7.891, -2.482, 15.177], [-11.946, -4.334, 16.016], [-8.727, -7.271, 15.684], [-5.684, -10.356, 16.134], [-15.333, -5.7, 15.402], [-12.724, -8.849, 15.739], [-14.96, -1.427, 15.855], [-7.023, -5.061, 16.46], [-11.135, -6.85, 17.279], [-8.101, -9.609, 17.387], [-10.229, -2.468, 17.42], [-15.113, -8.362, 17.35], [-17.473, -0.948, 17.186], [-14.363, -3.818, 17.405], [-9.012, -0.381, 19.64], [-12.942, -1.859, 19.64], [-9.798, -4.815, 19.64], [-6.655, -7.771, 19.64], [-16.872, -3.337, 19.64], [-13.728, -6.293, 19.64], [-10.584, -9.249, 19.64], [-8.227, -2.844, 21.15], [-12.156, -4.322, 21.15], [-9.013, -7.278, 21.15], [-5.869, -10.234, 21.15], [-16.086, -5.8, 21.15], [-12.942, -8.756, 21.15], [-15.3, -1.366, 21.15], [-7.441, -5.308, 23.421], [-11.37, -6.785, 23.421], [-8.227, -9.741, 23.421], [-10.584, -2.352, 23.421], [-15.3, -8.263, 23.421], [-17.658, -0.874, 23.421], [-14.514, -3.83, 23.421], [-9.012, -0.381, 24.931], [-12.942, -1.859, 24.931], [-9.798, -4.815, 24.931], [-6.655, -7.771, 24.931], [-16.872, -3.337, 24.931], [-13.728, -6.293, 24.931], [-10.584, -9.249, 24.931]]}, "run_times": ["search of a film's placings with PET-MAD (138 atoms): 95 s on 16 vCPUs (AMD EPYC).", "r²SCAN+rVV10 relaxation of a slab, 5 runs (42 to 138 atoms): 22 to 568 s each on 16 vCPUs (AMD EPYC, Intel Xeon).", "r²SCAN+rVV10 levels of a slab (138 atoms): 395 s on 16 vCPUs (AMD EPYC)."]}